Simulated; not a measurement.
{"property": "hyperfine couplings of a paramagnetic defect, as ESR and ENDOR would see them", "host": "cubic BN", "formula": "BN", "defect": "C on a site of B next to an interstitial H", "symbol": "C_B–H_i", "charge": 1, "spin_S": "1/2", "method": "Every coupling is calculated by DFT, and not measured, in the plane-wave PAW program VASP 6.6.1 (a patched build), with the tensors as in Szász, Hornos, Marsman and Gali (Phys. Rev. B 88, 075202). Each is under its method's name: the screened hybrid HSE06; DD-PBE0, an unscreened hybrid with a share of 1/ε∞ = 0.224 of exact exchange (with ε∞ from r²SCAN in our DFT code); the meta-GGA r²SCAN; or the GGA PBEsol. With less exact exchange a trapped carrier tends to spread further. The cell has 216 sites, on r²SCAN's lattice from our DFT code, with the Γ point alone, a cutoff of 400 eV and the PAW files B, C, H and N. The starting structure and the spin came from an earlier search over sites, shapes and spins, in r²SCAN and HSE06 in our DFT code. HSE06 relaxed it at that spin, aiming at forces under 0.05 eV/Å. Each method was then made self-consistent at that one structure and spin, from HSE06's orbitals. The contact term includes VASP's perturbative term for the core's polarisation at B, C and N, which VASP finds with a GGA's potential in every method. The calculation is scalar-relativistic, with no spin–orbit coupling, and so has no g shift and no orbital term. It has no vibrations either. Nuclear spins, moments and abundances are from EasySpin's table, after Stone (IAEA INDC(NDS)-0658 and 0650).", "lab_check": "For nuclei other than transition-metal guests' own, the method passed its check against 73 measured couplings of 45 centres: HSE06's median error in a coupling's size was 7%, with 65 within 30%. DD-PBE0's was 7%, r²SCAN's 10% and PBEsol's 19%. HSE06's median error in 16 measured quadrupole couplings' sizes was 8%, and 58 of 71 centres had the point group of their source's model. Signs weren't checked, and many of the measured values were read from abstracts or from others' tables. Another 8 measured centres have no finished calculation.", "known_error": "In tests in HSE06 on a few centres, the largest coupling of the atom with the most spin changed by up to 7% in a cell twice as large (5 centres, in SiC, AlN, Si₃N₄ and HfO₂), by up to 3% with a higher cutoff and finer grids (9 centres), and by under 1% when relaxed further (10). In the first two of those tests, weaker couplings changed by up to 11% and 6%. All of those were at the Γ point. For five more centres in smaller cells of InGaZnO₄, In₂O₃ and ZnO, three of them at a mean-value point, the higher cutoff and finer grids changed none by over 4%. In narrower gaps the spin reaches further, and the errors are larger: for Se⁺ in Si, in PBEsol, 512 sites on a mesh changed the nearest Si's coupling by about 20%, and a weaker one by over a factor of two. Each PAW file was tested on a few small radicals or free ions, against all-electron X2C in PySCF in the same functional, with the coupling's operator by our own code. Each isotope below has VASP's error in a for the worst test with s-like spin, and for the worst with pure p or d spin, whose a comes from polarisation alone, where there was such a test. Those errors are percentages of the all-electron HSE06 value, and a positive one lies on the side away from zero. With p or d spin, much of r²SCAN's and PBEsol's difference from HSE06 in a is this error in the core's treatment, so b and the atoms' spins compare the functionals more fairly. The field gradients weren't tested in that way. Quadrupole couplings of B, Zn, Ga, Ge and In may be somewhat off. Searching 61 defects again, with three times the random moves, found a lower state at 7 of their 183 stable charges (4%).", "definitions": "Couplings are for H = S·A·I, with the state's whole spin S, and include the sign of the isotope's magnetic moment. The isotropic part a is the contact term. The axial part b is half of the dipolar principal value of largest size, so an axial tensor has a + 2b along its axis and a − b across it. At g = 2, 28.0 MHz splits a line by 1 mT. Vzz is the electric field gradient's principal value of largest size, and η is |Vxx − Vyy|/|Vzz|. In the methods other than HSE06, b and Vzz are from the principal values whose axes lie nearest to HSE06's. An atom's spin is the net spin, in electrons, of all the space that is nearer to it than to any other atom, so a vacancy's is shared among its neighbours. The parts by angular momentum are those within its PAW sphere, which misses much of a diffuse orbital and can take in some of a neighbour's. Places are in Å from the defect's middle. They and the axes are in the Cartesian frame of the primitive cell below. A small v is a vacancy.", "structure_in_HSE06": {"in_words": "One C lies 0.42 Å from a 4-fold site of B, with 1 H at 1.27 Å and 3 N at 1.44 Å. One H lies between the sites, with 1 N at 1.04 Å and 1 C at 1.27 Å. Those two atoms are 1.27 Å apart.", "atoms_as_element_x_y_z_spin": ["C -0.37 0.37 0.37 0.46", "H 0.37 -0.37 -0.37 0.11", "N 0.97 -0.97 -0.97 0.20", "N 0.70 1.05 1.05 0.02", "N -1.05 1.05 -0.70 0.02", "N -1.05 -0.70 1.06 0.02", "B -0.09 -1.74 -1.74 0.00", "B 1.75 0.09 -1.74 0.00", "B 1.75 -1.74 0.09 0.00"]}, "spin_on_all_atoms_by_element": {"HSE06": {"B": 0.11, "C": 0.46, "H": 0.11, "N": 0.32}, "DD-PBE0": {"B": 0.11, "C": 0.46, "H": 0.11, "N": 0.32}, "r²SCAN": {"B": 0.11, "C": 0.46, "H": 0.11, "N": 0.32}, "PBEsol": {"B": 0.13, "C": 0.41, "H": 0.11, "N": 0.34}}, "isotopes": {"¹³C": {"I": "1/2", "γ/2π_MHz/T": 10.708, "natural_abundance_percent": 1.07, "tests_on_radicals": {"with s-like spin": {"all_electron_a_in_HSE06_MHz": 288, "VASP's_error_percent": {"HSE06": 1, "r²SCAN": 9, "PBEsol": 5}}, "with pure p spin": {"all_electron_a_in_HSE06_MHz": 83.2, "VASP's_error_percent": {"HSE06": 5, "r²SCAN": 40, "PBEsol": 19}}, "VASP's_error_in_b_in_HSE06_percent": 3}}, "¹H": {"I": "1/2", "γ/2π_MHz/T": 42.577, "natural_abundance_percent": 99.9885, "tests_on_radicals": {"with s-like spin": {"all_electron_a_in_HSE06_MHz": 1440, "VASP's_error_percent": {"HSE06": 0, "r²SCAN": 1, "PBEsol": 0}}}}, "¹⁴N": {"I": "1", "γ/2π_MHz/T": 3.078, "Q_barn": 0.02044, "natural_abundance_percent": 99.632, "tests_on_radicals": {"with s-like spin": {"all_electron_a_in_HSE06_MHz": 127, "VASP's_error_percent": {"HSE06": 2, "r²SCAN": 13, "PBEsol": 5}}, "with pure p spin": {"all_electron_a_in_HSE06_MHz": 26.2, "VASP's_error_percent": {"HSE06": 6, "r²SCAN": 67, "PBEsol": 22}}, "VASP's_error_in_b_in_HSE06_percent": 3}}, "¹¹B": {"I": "3/2", "γ/2π_MHz/T": 13.663, "Q_barn": 0.04059, "natural_abundance_percent": 80.1, "tests_on_radicals": {"with s-like spin": {"all_electron_a_in_HSE06_MHz": 375, "VASP's_error_percent": {"HSE06": 1, "r²SCAN": 2, "PBEsol": 4}}, "with pure p spin": {"all_electron_a_in_HSE06_MHz": -22.0, "VASP's_error_percent": {"HSE06": 99, "r²SCAN": -81, "PBEsol": 5}}, "VASP's_error_in_b_in_HSE06_percent": 2}}}, "about_the_shells": "No symmetry was imposed on the runs. The approximate point group has those of the crystal's operations that keep the nearby atoms within 0.07 Å (0.2 Å in a flexible network, if its bonds match), and the main spins and their couplings within 15%, in HSE06 or on a mesh if one was run. Spins and tensors are averaged over it, since the supercell and its k-point often have less symmetry than the defect. Where they split like nuclei by more than that, the group found is too low. A shell is the nuclei of one element that lie about as far from the defect's middle and whose principal values match within about 5% of the largest, by symmetry or by chance. Its values are their mean, and its place, neighbours and axis are those of one of them. Only the defect's own atoms, those with the most spin and the most strongly coupled are given, and none that lies nearly as close to the defect's image in the next cell. The values are for one frozen structure, whose spin can be gathered on fewer atoms than ESR finds. A real centre that hops or tunnels between like distortions shows their average, and one on another of the host's sites may differ.", "approximate_point_group": "C3v", "shells": [{"nucleus": "¹³C", "count": 1, "role": "the defect's own and the one with the most spin in HSE06", "place_Å": "-0.37 0.37 0.37", "neighbours": "1 H at 1.27 Å and 3 N at 1.44 Å", "spin_on_each_atom": {"HSE06": 0.46, "DD-PBE0": 0.457, "r²SCAN": 0.462, "PBEsol": 0.414}, "spin_in_its_sphere_in_HSE06": {"s": 0.033, "p": 0.376}, "isotropic_a_MHz": {"HSE06": 146, "DD-PBE0": 142, "r²SCAN": 179, "PBEsol": 96.4}, "core's_part_of_a_in_HSE06_MHz": -86.9, "axial_b_MHz": {"HSE06": 72.6, "DD-PBE0": 72.3, "r²SCAN": 75.3, "PBEsol": 65.6}, "principal_values_in_HSE06_MHz": [291, 73.5, 73.5], "axis_of_b_in_HSE06": "0.58 -0.58 -0.58"}, {"nucleus": "¹H", "count": 1, "role": "the defect's own", "place_Å": "0.37 -0.37 -0.37", "from_the_nearest_atom_with_the_most_spin_Å": 1.27, "neighbours": "1 N at 1.04 Å and 1 C at 1.27 Å", "spin_on_each_atom": {"HSE06": 0.11, "DD-PBE0": 0.11, "r²SCAN": 0.107, "PBEsol": 0.11}, "spin_in_its_sphere_in_HSE06": {"s": -0.015, "p": 0.054}, "isotropic_a_MHz": {"HSE06": -83.5, "DD-PBE0": -80.3, "r²SCAN": -72.2, "PBEsol": -33.5}, "axial_b_MHz": {"HSE06": 73.8, "DD-PBE0": 73.2, "r²SCAN": 73.6, "PBEsol": 64.8}, "principal_values_in_HSE06_MHz": [-157, -157, 64.2], "axis_of_b_in_HSE06": "0.58 -0.58 -0.58"}, {"nucleus": "¹⁴N", "count": 1, "place_Å": "0.97 -0.97 -0.97", "from_the_nearest_atom_with_the_most_spin_Å": 2.31, "neighbours": "1 H at 1.04 Å and 3 B at 1.53 Å", "spin_on_each_atom": {"HSE06": 0.197, "DD-PBE0": 0.195, "r²SCAN": 0.195, "PBEsol": 0.179}, "spin_in_its_sphere_in_HSE06": {"s": 0.015, "p": 0.171}, "isotropic_a_MHz": {"HSE06": 36.2, "DD-PBE0": 35.4, "r²SCAN": 38.5, "PBEsol": 30.1}, "core's_part_of_a_in_HSE06_MHz": -13.7, "axial_b_MHz": {"HSE06": 14.0, "DD-PBE0": 14.0, "r²SCAN": 14.0, "PBEsol": 12.7}, "principal_values_in_HSE06_MHz": [64.3, 22.1, 22.1], "axis_of_b_in_HSE06": "0.58 -0.58 -0.58", "quadrupole_coupling_eQVzz/h_MHz": {"HSE06": 0.77, "DD-PBE0": 0.76, "r²SCAN": 0.81, "PBEsol": 0.65}, "η_in_HSE06": 0.0}, {"nucleus": "¹¹B", "count": 3, "place_Å": "-1.98 1.99 0.16", "from_the_nearest_atom_with_the_most_spin_Å": 2.3, "neighbours": "4 N at 1.53 to 1.57 Å", "spin_on_each_atom": {"HSE06": 0.019, "DD-PBE0": 0.02, "r²SCAN": 0.02, "PBEsol": 0.021}, "spin_in_its_sphere_in_HSE06": {"s": 0.004, "p": 0.01}, "isotropic_a_MHz": {"HSE06": 18.7, "DD-PBE0": 18.8, "r²SCAN": 20.4, "PBEsol": 18.3}, "core's_part_of_a_in_HSE06_MHz": -1.27, "axial_b_MHz": {"HSE06": 2.23, "DD-PBE0": 2.24, "r²SCAN": 2.28, "PBEsol": 2.26}, "principal_values_in_HSE06_MHz": [23.2, 17.1, 15.9], "axis_of_b_in_HSE06": "0.62 -0.62 -0.48", "quadrupole_coupling_eQVzz/h_MHz": {"HSE06": 0.63, "DD-PBE0": 0.63, "r²SCAN": 0.63, "PBEsol": 0.61}, "η_in_HSE06": 0.53}, {"nucleus": "¹¹B", "count": 3, "place_Å": "1.75 -1.74 0.09", "from_the_nearest_atom_with_the_most_spin_Å": 3.0, "neighbours": "4 N at 1.53 to 1.57 Å", "spin_on_each_atom": {"HSE06": -0.001, "DD-PBE0": -0.001, "r²SCAN": -0.002, "PBEsol": 0.001}, "spin_in_its_sphere_in_HSE06": {"s": -0.001, "p": -0.004}, "isotropic_a_MHz": {"HSE06": -6.34, "DD-PBE0": -6.19, "r²SCAN": -7.04, "PBEsol": -4.62}, "core's_part_of_a_in_HSE06_MHz": 0.54, "axial_b_MHz": {"HSE06": 1.14, "DD-PBE0": 1.14, "r²SCAN": 1.11, "PBEsol": 1.16}, "principal_values_in_HSE06_MHz": [-8.09, -6.88, -4.07], "axis_of_b_in_HSE06": "-0.63 0.63 -0.46", "quadrupole_coupling_eQVzz/h_MHz": {"HSE06": -0.36, "DD-PBE0": -0.36, "r²SCAN": -0.37, "PBEsol": -0.34}, "η_in_HSE06": 0.2}, {"nucleus": "¹⁴N", "count": 3, "place_Å": "-1.05 1.05 -0.70", "from_the_nearest_atom_with_the_most_spin_Å": 1.44, "neighbours": "1 C at 1.44 Å and 3 B at 1.57 to 1.62 Å", "spin_on_each_atom": {"HSE06": 0.023, "DD-PBE0": 0.023, "r²SCAN": 0.021, "PBEsol": 0.03}, "spin_in_its_sphere_in_HSE06": {"s": -0.001, "p": 0.008}, "isotropic_a_MHz": {"HSE06": -3.17, "DD-PBE0": -3.17, "r²SCAN": -1.35, "PBEsol": -2.81}, "core's_part_of_a_in_HSE06_MHz": -0.93, "axial_b_MHz": {"HSE06": 2.39, "DD-PBE0": 2.39, "r²SCAN": 2.44, "PBEsol": 2.43}, "principal_values_in_HSE06_MHz": [-5.91, -5.22, 1.61], "axis_of_b_in_HSE06": "0.64 -0.64 -0.43", "quadrupole_coupling_eQVzz/h_MHz": {"HSE06": 2.74, "DD-PBE0": 2.73, "r²SCAN": 2.79, "PBEsol": 2.53}, "η_in_HSE06": 0.16}, {"nucleus": "¹¹B", "count": 6, "place_Å": "-0.10 -1.67 1.93", "from_the_nearest_atom_with_the_most_spin_Å": 2.58, "neighbours": "4 N at 1.54 to 1.62 Å", "spin_on_each_atom": {"HSE06": 0.006, "DD-PBE0": 0.006, "r²SCAN": 0.006, "PBEsol": 0.006}, "spin_in_its_sphere_in_HSE06": {"s": 0.001, "p": 0.003}, "isotropic_a_MHz": {"HSE06": 3.5, "DD-PBE0": 3.51, "r²SCAN": 4.23, "PBEsol": 3.4}, "core's_part_of_a_in_HSE06_MHz": -0.47, "axial_b_MHz": {"HSE06": 1.16, "DD-PBE0": 1.16, "r²SCAN": 1.18, "PBEsol": 1.13}, "principal_values_in_HSE06_MHz": [5.83, 2.48, 2.19], "axis_of_b_in_HSE06": "0.25 -0.59 0.77", "quadrupole_coupling_eQVzz/h_MHz": {"HSE06": 0.79, "DD-PBE0": 0.79, "r²SCAN": 0.79, "PBEsol": 0.75}, "η_in_HSE06": 0.18}, {"nucleus": "¹⁴N", "count": 3, "place_Å": "-2.84 -0.77 2.85", "from_the_nearest_atom_with_the_most_spin_Å": 3.69, "neighbours": "4 B at 1.53 to 1.57 Å", "spin_on_each_atom": {"HSE06": 0.007, "DD-PBE0": 0.007, "r²SCAN": 0.008, "PBEsol": 0.009}, "spin_in_its_sphere_in_HSE06": {"s": 0.001, "p": 0.005}, "isotropic_a_MHz": {"HSE06": 3.32, "DD-PBE0": 3.32, "r²SCAN": 3.71, "PBEsol": 3.71}, "core's_part_of_a_in_HSE06_MHz": -0.34, "axial_b_MHz": {"HSE06": 0.48, "DD-PBE0": 0.48, "r²SCAN": 0.51, "PBEsol": 0.52}, "principal_values_in_HSE06_MHz": [4.28, 2.85, 2.83], "axis_of_b_in_HSE06": "0.69 0.23 -0.69", "quadrupole_coupling_eQVzz/h_MHz": {"HSE06": 0.14, "DD-PBE0": 0.14, "r²SCAN": 0.14, "PBEsol": 0.12}, "η_in_HSE06": 0.55}], "agreement_between_methods": {"about": "Each is against HSE06. The overlap is 1 − Σ|s − s′|/Σ(|s| + |s′|) over all atoms, and is 1 where their spins are the same. The counts and the mean are over the shells above that have a principal value of 5 MHz or more in HSE06, and the mean is of the changes' sizes, in the principal value whose axis lies nearest to that of HSE06's largest. DD-PBE0 has nearly HSE06's share of exact exchange in this host, so their agreement is little test.", "DD-PBE0": {"overlap_of_the_atoms'_spins": 1.0, "shells_with_the_same_sign_of_a": "7 of 7", "same_strongest_shell": true, "mean_change_in_the_largest_principal_value_percent": 1}, "r²SCAN": {"overlap_of_the_atoms'_spins": 0.99, "shells_with_the_same_sign_of_a": "7 of 7", "same_strongest_shell": true, "mean_change_in_the_largest_principal_value_percent": 12}, "PBEsol": {"overlap_of_the_atoms'_spins": 0.94, "shells_with_the_same_sign_of_a": "7 of 7", "same_strongest_shell": true, "mean_change_in_the_largest_principal_value_percent": 16}}, "host_crystal": {"space_group": "F-43m", "primitive_cell_Å": ["1.8049 -1.8049 0.0000", "-1.8049 0.0000 -1.8049", "1.8049 1.8049 0.0000"], "supercell_matrix": [[-3, 0, 3], [-3, 0, -3], [-3, -6, -3]], "nearest_image_Å": 10.8}, "run_times": ["a rough start in PBEsol or PBEsol+U, an HSE06 relaxation, and the couplings in HSE06 and then in the three other methods, in VASP (217 atoms): 2,704 s on 16 vCPUs (AMD EPYC)."]}